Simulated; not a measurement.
{"formula": "Sr3Au2Al4", "space_group": "C2/m", "property": "relaxed structure and formation energy", "method": {"name": "r²SCAN", "program": "our DFT code", "known_error": "On alloys and other crystals with few anions or none in our tests, it missed measured formation enthalpies by 0.05 eV per atom and volumes by 1.5% on average. Its competing phases and elements may have used any of our builds. Put on one zero, their energies agreed within 0.13 meV per atom in nine of ten, but about one magnetic run in fifty ended in another state."}, "notes": ["A learned potential took the relaxation's first steps, and DFT finished it. No distortion of lower symmetry was looked for, except any that an order of spins or orbitals brings, so the crystal may be unstable against one.", "The values with spin–orbit coupling rest on a further run, with no atom moved. All the others leave it out. In our tests on six compounds, our DFT code and VASP differed by 0.01 eV per atom on average in the coupling's effect on the formation energy.", "The hull is built from a list of measured and predicted phases of these elements, in the same method. Most of those were relaxed by a learned potential and then loosely by DFT, which in a few left the potential's cell as it was.", "In our tests the cohesive energies of 22 transition metals missed by 0.4 eV per atom on average, and a compound carries its elements' errors in proportion.", "The states at the Fermi level are averaged over about 0.1 eV.", "A label such as Sr1 counts that element's sites, in the structure's order.", "The formation energy is relative to fcc Sr (ferromagnetic in r²SCAN, unlike the real metal; the moments lower that metal by about 8 meV per Sr atom), fcc Au and fcc Al.", "Our list of phases has no other structure of this formula, so none was compared."], "values": {"formation_energy_eV_per_atom": -0.515, "energy_above_hull_meV_per_atom": 39, "cohesive_energy_eV_per_atom": 3.47, "band_gap_eV": 0.0, "states_at_fermi_level_per_eV_per_atom": 0.48, "unenhanced_sommerfeld_coefficient_mJ_per_K2_per_mol_of_atoms": 1.14, "density_g_per_cm3": 5.4, "volume_Å3_per_atom": 26.13, "magnetic_order": "none", "formation_energy_with_spin_orbit_eV_per_atom": -0.534, "band_gap_with_spin_orbit_eV": 0.0, "states_at_fermi_level_with_spin_orbit_per_eV_per_atom": 0.48, "dimensions_of_bonding": 3, "is_polar": false, "nearest_neighbours_Å": {"Au–Al": 2.54, "Sr–Au": 3.3, "Sr–Al": 3.36}, "neighbours": {"Sr1": "8 Al (4 at 3.41, 2 at 3.45 and 2 at 3.90 Å), 4 Au at 3.71 Å and 4 Sr at 4.12 Å", "Sr2": "3 Au (1 at 3.30 and 2 at 3.44 Å), 8 Al at 3.36 to 3.63 Å and 3 Sr (1 at 3.62 and 2 at 4.12 Å) [1 more Au at 4.04 Å]", "Au": "4 Al (1 at 2.54, 2 at 2.57 and 1 at 2.64 Å) and 5 Sr (1 at 3.30, 2 at 3.44 and 2 at 3.71 Å)", "Al1": "3 Au (2 at 2.57 and 1 at 2.64 Å), 2 Al at 3.11 Å and 6 Sr at 3.44 to 3.90 Å", "Al2": "1 Au at 2.54 Å, 2 Al at 2.64 Å and 6 Sr at 3.36 to 3.45 Å"}, "lowest_mixture_of_other_formulas": [{"formula": "SrAuAl", "space_group": "P2_13", "share_of_atoms": 0.667, "formation_energy_eV_per_atom": -0.682, "structure_is_from": "Alexandria"}, {"formula": "SrAl2", "space_group": "Imma", "share_of_atoms": 0.333, "formation_energy_eV_per_atom": -0.3, "structure_is_from": "the Materials Project"}], "energy_above_that_mixture_meV_per_atom": 39}, "structure": {"cell": {"a": 11.857, "b": 4.43, "c": 9.442, "beta": 108.5}, "sites": [["Sr", "2a", 0, 0, 0], ["Sr", "4i", 0.4008, 0, 0.3093], ["Au", "4i", 0.3222, 0, 0.695], ["Al", "4i", 0.1565, 0, 0.4315], ["Al", "4i", 0.2706, 0, 0.9366]], "relaxed_in": "r²SCAN", "before_relaxation": {"source": "a calculated one from the Alexandria database", "space_group": "C2/m", "cell": {"a": 11.873, "b": 4.434, "c": 9.514, "beta": 108.55}, "sites": [["Sr", "2a", 0, 0, 0], ["Sr", "4i", 0.3988, 0, 0.3085], ["Au", "4i", 0.3233, 0, 0.6958], ["Al", "4i", 0.1519, 0, 0.4321], ["Al", "4i", 0.2708, 0, 0.9377]]}}, "notes_on_the_results": {"notes": ["No moments survive from a start with parallel spins."]}, "run_times": {"relaxation_and_ground_state": ["The learned potential PET-MAD, first guess at the structure, which DFT may not use (9 atoms): 10 s on 4 vCPUs (AMD EPYC).", "Our DFT code, r²SCAN single point, 2 runs (9 atoms): 8 s (144 k-points, light settings) and 14 s (50 k-points, spin-polarised) on 4 vCPUs (AMD EPYC).", "Our DFT code, r²SCAN single point, 2 runs (9 atoms): 7 s (144 k-points, spin-polarised, light settings) and 8 s (480 k-points) on 16 vCPUs (AMD EPYC).", "Our DFT code, r²SCAN relaxation, 2 runs (9 atoms): 12 s (200 k-points, 5 steps) and 25 s (480 k-points, 4 steps) on 16 vCPUs (AMD EPYC).", "Our DFT code, r²SCAN single point with band energies (9 atoms, 240 k-points, bands at 282 k-points): 11 s on 16 vCPUs (AMD EPYC).", "Our DFT code, r²SCAN single point with density of states (9 atoms, 100 k-points, 800-point k-mesh for the density of states): 12 s on 16 vCPUs (AMD EPYC).", "Our DFT code, r²SCAN+SOC single point with density of states (9 atoms, 100 k-points, 800-point k-mesh for the density of states): 23 s on 16 vCPUs (AMD EPYC).", "Together these used 28 vCPU-minutes."]}}